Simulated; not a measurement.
{"formula": "NpBr4", "space_group": "P2/c", "property": "Bader charges", "method": {"name": "r²SCAN+rVV10, with Bader's analysis of the density", "program": "our DFT code", "known_error": "In our tests on over 100 crystals, our DFT code's and VASP's mean charges of an element differed by 0.01 e in the median, and by about 0.3 e at most, in perchlorates, where our DFT code's match a calculation with all the electrons."}, "notes": ["Sites are numbered by element in the order of the structure's list, and are given only where an element's atoms differ by 0.05 e or more.", "A Bader charge is not an oxidation state: in a salt it's usually smaller, and in an alloy it also counts how the atoms share the space.", "Our own script averages the atoms' charges, and gives any maximum of the density on a bond between two like atoms of a non-metal or metalloid to those atoms.", "The values leave out spin–orbit coupling.", "The remaining notes are on the crystal's structure and ground state.", "A partly filled 5f shell has several states in r²SCAN, and a calculation can end in one that is up to 0.1 eV per atom above the lowest, with another gap and another ranking of the magnetic orders.", "The ground state's moments on neptunium are the spins alone, without the orbital moments that spin–orbit coupling brings. The real moments on neptunium, and their order, may be quite different, or they may vanish.", "r²SCAN puts the filled 5f levels of neptunium too high and the empty ones too low, so the real gap may be much wider than r²SCAN's, as it was by 1.5 to 2 eV in our tests of three dioxides.", "r²SCAN+rVV10 can choose the wrong magnetic order, or give one to a crystal that really has none."], "caution": "The crystal's structure or ground state is in some doubt; see the notes after the results.", "values": {"mean_charges_e": {"Np": 2.12, "Br": -0.53}, "charges_of_unlike_sites_e": {"Br1": -0.56, "Br2": -0.5}, "mean_basin_volumes_Å3": {"Np": 19.8, "Br": 38.6}}, "structure": {"cell": {"a": 6.871, "b": 7.779, "c": 7.048, "beta": 111.43}, "sites": [["Np", "2e", 0, 0.1548, 0.25], ["Br", "4g", 0.2425, 0.1171, 0.0017], ["Br", "4g", 0.2602, 0.3802, 0.4923]], "relaxed_in": "r²SCAN+rVV10", "starting_structure": "a calculated one from the Open Quantum Materials Database"}, "ground_state": {"method": "r²SCAN+rVV10", "program": "our DFT code", "energy_above_hull_meV_per_atom": 15, "magnetic_order": "ferromagnetic", "kind_of_order_is_decided_in_this_method": false}, "notes_on_the_results": {"notes": ["The remaining notes are on the crystal's structure and ground state.", "The crystal lies 15 meV per atom above another structure of this formula, one built by analogy with a form of ThBr₄, in space group I4_1/a.", "The magnetic order is undecided, since the lowest states are too close to rank with confidence.", "The gap depends on the order: in r²SCAN+rVV10 and on the same k-points, another state, with opposed spins and no net moment, has a gap that is 0.13 eV wider.", "The magnetic order is in doubt, since the runs that ranked the orders may have filled the orbitals differently."]}, "run_times": {"this_property": ["Our DFT code, r²SCAN+rVV10 single point with Bader charges (10 atoms, 120 k-points, spin-polarised): 2.7 min on 16 vCPUs (Intel Xeon)."]}}